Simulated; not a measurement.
{"formula": "DyCoSi2", "space_group": "Cmcm", "property": "electric field gradients and quadrupole couplings", "method": {"name": "r²SCAN", "program": "our DFT code", "known_error": "In our tests on 74 crystals, 83 quadrupole couplings of various elements lay typically 10% from the measured ones, and within 25% four times in five, though small ones can be far off."}, "notes": ["The gradients are for atoms at rest. Vzz is the tensor's principal value of largest size. A coupling is the size of eQVzz/h, for the isotope's tabulated quadrupole moment Q (Stone, IAEA, INDC(NDS)-0833, 2021). A site's number counts its element's sites in the structure's order.", "In our tests on five metals of lanthanides with 4f in the core, each relaxed in both codes, our DFT code's and VASP's gradients at atoms other than the lanthanide and Pt differed by up to a quarter, and small ones and their asymmetries by more.", "Any hyperfine field from the 4f moments of Dy is left out.", "The remaining notes are on the crystal's structure and ground state.", "Dy is calculated as trivalent, with its 4f electrons held in the core, so their moment and levels are left out. Its PAW file is pslibrary's, regenerated with an added f projector that was set by agreement with VASP."], "caution": "Some of these results are doubtful; see the notes after them.", "structure": {"cell": {"a": 4.007, "b": 16.175, "c": 3.949}, "sites": [["Dy", "4c", 0, 0.1088, 0.25], ["Co", "4c", 0, 0.3209, 0.25], ["Si", "4c", 0, 0.4569, 0.25], ["Si", "4c", 0, 0.7501, 0.25]], "relaxed_in": "r²SCAN", "starting_structure": "a calculated one from the Materials Project"}, "values": {"sites": {"Dy": {"Vzz_1e21_V_per_m2": null}, "Co": {"Vzz_1e21_V_per_m2": -0.64, "asymmetry": 0.32, "Vzz_axis": "along c", "isotope": "59Co", "quadrupole_coupling_size_MHz": 6.5, "highest_NQR_line_MHz": 1.38}, "Si1": {"Vzz_1e21_V_per_m2": 2.47, "asymmetry": 0.87}, "Si2": {"Vzz_1e21_V_per_m2": -2.2, "asymmetry": 0.37}}}, "ground_state": {"method": "r²SCAN", "program": "our DFT code", "energy_above_hull_meV_per_atom": 0, "magnetic_order_without_4f_moments": "none"}, "notes_on_the_results": {"notes": ["In 10²¹ V/m², Vzz comes out as +7.81 (asymmetry 0.19) at Dy. That isn't given as a value, since the 4f electrons are frozen as a round shell, which leaves out their own gradient.", "By Löwdin's projections, Co's d orbitals hold 8.08 electrons, and dxy + dx²−y² − (dxz + dyz)/2 − dz² is −0.02, with z along the axis of Vzz. These counts move charge from anions to cations, so they compare only between sites with like neighbours, and to about 0.03 electron. A positive imbalance makes Vzz more positive, but uneven p orbitals, which aren't counted, often outweigh it.", "At Si1 and Si2, a coarser mesh of k-points may change the gradient by up to a quarter, or by 0.04 × 10²¹ V/m² where it is small.", "Where the asymmetry is near 1, Vzz's sign and axis say little."]}, "run_times": {"this_property": ["Our DFT code, r²SCAN single point with electric field gradients, 2 runs (8 atoms): 10 s (1,440 k-points) and 16 s (3,264 k-points) on 16 vCPUs (AMD EPYC).", "Our DFT code, r²SCAN single point (8 atoms, 672 k-points): 26 s on 4 vCPUs (AMD EPYC).", "Together these used 8.7 vCPU-minutes."]}}